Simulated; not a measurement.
{"series": "Zn in the voids of amorphous Ti–Si–N with 43 to 50% N", "what_changes": "the share of Si", "about": "These values are gathered from the members' own records, and the series may have further members that aren't given here. A pair of members is compared in the methods that have both. The methods disagree on it if two put it in opposite orders, each by more than any stated margin, and it's otherwise too close to tell if one is within that margin. Signs are counted likewise. A percentage is null where the mean size is within the margin. Agreement between methods doesn't show that they're right.", "quantities": [{"quantity": "the mean solution energy of an extra atom that was put into a void, against its element, in eV", "methods_and_checks": ["Plane-wave PAW DFT, on paths that a learned potential proposed, in cells of 100 to 120 atoms that learned potentials quenched. The other methods are single points on them, and PBEsol's and RPBE's are scaled to their own volumes. This missed its check. It rests on three loose measurements of Cu's activation energy, with a mark of 25% on average. The last probably includes the energy of solution, and our mean top over the element is 58% under it. We found no value that we could use for amorphous Ta–N, Ta–Si–N, Ti–Si–N, W–N or a carbide. In 32 scored cases in metallic glasses the same barrier was on average 53% off, and too low in all. So these single hops' barriers and rates shouldn't be taken for those of long-range diffusion. No solution energy was checked. Sites differ, so in nitrides and carbides a case's mean solution energy has a standard error of about 0.24 eV (34% of its typical size), and its mean barrier one of 0.23 eV (18%). In other hosts those are 0.16 eV (26%) and 0.18 eV (16%)."], "members": [{"member": "amorphous TiN", "note": "In 1 of 4 places it took a host atom's site. Its record has doubts on 2 of 4 places.", "PBEsol": 0.89, "RPBE": 1.26}, {"member": "amorphous Ti₄₂Si₈N₅₀", "note": "In 1 of 6 places it took a host atom's site. Its record has doubts on 2 of 6 places.", "r²SCAN": 0.6, "PBEsol": 0.34, "RPBE": 0.78}, {"member": "amorphous Ti₃₅Si₂₂N₄₃"}]}, {"quantity": "the mean barrier of the lowest single hop that was found from where it came to rest, in eV", "methods_and_checks": ["Plane-wave PAW DFT, on paths that a learned potential proposed, in cells of 100 to 120 atoms that learned potentials quenched. The other methods are single points on them, and PBEsol's and RPBE's are scaled to their own volumes. This missed its check. It rests on three loose measurements of Cu's activation energy, with a mark of 25% on average. The last probably includes the energy of solution, and our mean top over the element is 58% under it. We found no value that we could use for amorphous Ta–N, Ta–Si–N, Ti–Si–N, W–N or a carbide. In 32 scored cases in metallic glasses the same barrier was on average 53% off, and too low in all. So these single hops' barriers and rates shouldn't be taken for those of long-range diffusion. No solution energy was checked. Sites differ, so in nitrides and carbides a case's mean solution energy has a standard error of about 0.24 eV (34% of its typical size), and its mean barrier one of 0.23 eV (18%). In other hosts those are 0.16 eV (26%) and 0.18 eV (16%)."], "members": [{"member": "amorphous TiN", "note": "In 1 of 4 places it took a host atom's site. Its record has doubts on 2 of 4 places.", "r²SCAN": 1.74, "PBEsol": 1.65, "RPBE": 1.57}, {"member": "amorphous Ti₄₂Si₈N₅₀", "note": "In 1 of 6 places it took a host atom's site. Its record has doubts on 2 of 6 places.", "r²SCAN": 1.89, "PBEsol": 1.76, "RPBE": 1.78}, {"member": "amorphous Ti₃₅Si₂₂N₄₃"}]}, {"quantity": "the mean energy at that hop's top, against the guest's element, in eV", "methods_and_checks": ["Plane-wave PAW DFT, on paths that a learned potential proposed, in cells of 100 to 120 atoms that learned potentials quenched. The other methods are single points on them, and PBEsol's and RPBE's are scaled to their own volumes. This missed its check. It rests on three loose measurements of Cu's activation energy, with a mark of 25% on average. The last probably includes the energy of solution, and our mean top over the element is 58% under it. We found no value that we could use for amorphous Ta–N, Ta–Si–N, Ti–Si–N, W–N or a carbide. In 32 scored cases in metallic glasses the same barrier was on average 53% off, and too low in all. So these single hops' barriers and rates shouldn't be taken for those of long-range diffusion. No solution energy was checked. Sites differ, so in nitrides and carbides a case's mean solution energy has a standard error of about 0.24 eV (34% of its typical size), and its mean barrier one of 0.23 eV (18%). In other hosts those are 0.16 eV (26%) and 0.18 eV (16%)."], "members": [{"member": "amorphous TiN", "note": "In 1 of 4 places it took a host atom's site. Its record has doubts on 2 of 4 places.", "r²SCAN": 2.84, "PBEsol": 2.54, "RPBE": 2.82}, {"member": "amorphous Ti₄₂Si₈N₅₀", "note": "In 1 of 6 places it took a host atom's site. Its record has doubts on 2 of 6 places.", "r²SCAN": 2.49, "PBEsol": 2.11, "RPBE": 2.56}, {"member": "amorphous Ti₃₅Si₂₂N₄₃"}]}]}